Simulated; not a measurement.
{"material": "amorphous Ta₆₉Al₂₆Ga₅ oxide", "family": "optical oxide films and glasses", "design": {"base": "Ta", "second": "Ga", "second_percent": 5, "third": "Al", "third_percent": 26, "fourth": null, "fourth_percent": 0}, "nominal_atomic_percent": {"Al": 8.15, "Ga": 1.57, "O": 68.65, "Ta": 21.63}, "method": "One cell of this glass, which learned potentials quenched from the melt and DFT then relaxed. One cell's values scatter about the glass's. Springs kept the hot anions from pairing. So fast a quench leaves more disorder than a real glass has, and the composition may really crystallise or unmix. VASP then calculated the cells in r²SCAN+rVV10 at one k-point, without spin. A cell counts as relaxed if no force is over 0.15 eV/Å. A learned potential proposes how the ions follow a strain or a field, and directions in which it slides are pinned. That can leave one cell's modulus a fifth too high. The moduli are Voigt's averages, an upper bound. Neighbours are counted within 1.32 times the cation's usual distance to its three nearest anions, and their means are over the cations. The mean bond length averages each kind of bond's median. The formation energy is from the elements' crystals and molecules, whose runs had their own cutoff and k-meshes, with no correction. The electrons' responses are plain r²SCAN's. The spectrum is of independent electrons on a finer mesh, with the empty bands raised by HSE06's shift. Tauc's line is fitted where α is 30,000 to 200,000 per cm, and no gap is given where it ends well below the cells' lowest transitions. The index is at 633 nm, from ε∞ in a finite field, with that spectrum's dispersion.", "check_against_measurements": {"summary": "Against measurements on dense films and bulk glasses of oxides and oxynitrides, this method's mean error, and its root-mean-square error in a change, were: density 1% low and 5% (45 cases); Young's modulus 18% low and 21% (29 cases); index 1% high and 3% (34 cases); dielectric constant κ 3% low and 37% (76 cases); Tauc gap 13% low and 23% (31 cases, and 1 with no value). Over amorphous materials of all sorts, they were 1% high and 2% for 50 bond lengths, and 1% high and 13% for 53 coordination numbers. No formation energy or thermal conductivity was compared.", "properties": {"density": {"bar": "met", "least_change_taken_as_resolved": "12%"}, "Young's modulus": {"bar": "missed, with an error in a change of 21% (23% among films), against a bar of 11% and 64% for predicting no change", "least_change_taken_as_resolved": "26%"}, "refractive index": {"bar": "missed, with an error in a change of 4.1% among films, against a bar of 3.5% and 19% for predicting no change", "least_change_taken_as_resolved": "7%"}, "dielectric constant κ": {"bar": "missed, with an error in a change of 37% (45% among films), against a bar of 15% and 90% for predicting no change", "least_change_taken_as_resolved": "57%"}, "Tauc gap": {"bar": "missed, with an error in a change of 23%, against a bar of 9% and 39% for predicting no change", "least_change_taken_as_resolved": "26%"}, "mean bond length": {"bar": "missed, with an error in a change of 2.7% among films, against a bar of 2% and 22% for predicting no change", "least_change_taken_as_resolved": "4%"}, "mean coordination number": {"bar": "missed, with an error in a change of 13% (15% among films), against a bar of 10% and 69% for predicting no change", "least_change_taken_as_resolved": "17%"}}}, "atoms_in_the_cell": {"Al": 9, "Ga": 1, "O": 70, "Ta": 22}, "density_g_per_cm3": 6.176, "youngs_modulus_gpa": 84.754, "mean_coordination": 5.156, "mean_bond_length_angstrom": 1.895, "formation_energy_ev_per_atom": -3.028, "static_dielectric_constant": 11.361, "refractive_index": 1.912, "tauc_gap_ev": 4.857, "bulk_modulus_gpa": 60.885, "shear_modulus_gpa": 33.42, "electronic_dielectric_constant": 3.531, "hse06_gap_between_levels_at_gamma_ev": 4.876, "failures": [], "structure_from_the_learned_potential": {"cubic_cell_side_angstrom": 11.382, "positions_angstrom": {"Al": [[7.469, 3.706, 0.456], [2.528, 1.538, 2.761], [3.827, 7.684, 8.436], [5.896, 4.633, 2.392], [9.949, 1.327, 6.743], [9.755, 7.811, 7.14], [8.851, 1.804, 2.672], [3.743, 4.714, 9.565], [5.494, 9.573, 3.695]], "Ga": [[2.522, 5.958, 6.629]], "O": [[1.176, 1.73, 8.918], [5.803, 3.156, 1.349], [0.402, 4.328, 0.685], [2.053, 8.384, 3.568], [9.907, 3.083, 7.041], [8.55, 7.924, 8.364], [5.588, 7.652, 8.345], [10.275, 9.461, 3.569], [4.803, 3.77, 8.409], [10.548, 2.636, 2.236], [9.17, 4.489, 11.259], [4.754, 7.968, 3.603], [4.498, 5.679, 2.149], [1.391, 5.855, 2.466], [3.342, 5.928, 8.293], [1.044, 4.94, 7.031], [5.154, 10.904, 7.629], [9.27, 0.065, 2.687], [3.25, 1.801, 6.531], [8.507, 2.354, 1.008], [2.582, 5.634, 10.919], [2.963, 3.284, 10.278], [9.197, 9.0, 5.998], [0.306, 9.829, 1.656], [8.714, 2.773, 4.164], [10.007, 5.434, 2.333], [1.479, 11.031, 10.528], [9.286, 8.138, 1.515], [8.961, 0.45, 5.576], [9.875, 0.429, 8.246], [3.205, 1.399, 1.075], [0.721, 10.774, 8.132], [2.884, 7.398, 1.36], [11.129, 4.403, 4.584], [0.569, 1.759, 0.013], [1.237, 8.107, 11.045], [5.949, 1.25, 5.522], [10.143, 10.763, 11.076], [3.913, 9.994, 0.237], [7.351, 5.294, 8.336], [3.019, 5.867, 4.866], [1.727, 0.096, 3.391], [5.771, 0.6, 0.068], [3.844, 7.807, 10.271], [4.449, 10.376, 4.793], [0.649, 9.636, 5.428], [4.202, 1.585, 3.339], [6.65, 1.498, 8.611], [3.732, 0.763, 9.571], [7.788, 6.871, 10.849], [2.634, 10.814, 6.573], [2.748, 7.827, 6.804], [0.267, 1.342, 6.125], [7.801, 10.092, 0.882], [10.752, 6.535, 11.357], [7.232, 3.333, 6.58], [1.701, 3.047, 2.991], [5.447, 10.64, 2.249], [6.949, 1.455, 3.011], [7.189, 9.676, 4.131], [0.014, 8.118, 7.658], [6.228, 9.966, 9.947], [6.957, 3.445, 10.235], [6.049, 4.081, 4.027], [5.758, 8.016, 0.836], [9.761, 6.137, 6.565], [2.787, 9.24, 8.728], [7.341, 5.173, 1.529], [5.099, 5.456, 10.544], [9.974, 2.096, 10.063]], "Ta": [[8.871, 10.195, 4.675], [4.44, 6.736, 0.332], [4.449, 0.285, 6.087], [6.992, 2.718, 4.856], [10.733, 4.597, 6.369], [5.407, 1.33, 1.937], [10.99, 0.465, 9.741], [2.482, 9.424, 10.615], [9.737, 9.995, 1.443], [1.667, 0.985, 7.232], [9.115, 6.316, 0.907], [1.392, 9.23, 7.124], [0.885, 9.827, 3.5], [7.181, 6.971, 9.075], [5.535, 0.263, 9.383], [6.013, 9.891, 0.487], [0.265, 4.226, 2.757], [3.277, 6.901, 3.323], [2.39, 1.636, 10.74], [10.322, 3.017, 0.276], [1.205, 6.34, 0.534], [6.584, 3.497, 8.446]]}}, "structure_relaxed_by_dft": {"cubic_cell_side_angstrom": 11.333, "positions_angstrom": {"Al": [[7.444, 3.673, 0.443], [2.536, 1.549, 2.766], [3.785, 7.679, 8.383], [5.855, 4.596, 2.377], [9.868, 1.342, 6.747], [9.69, 7.808, 7.129], [8.836, 1.803, 2.667], [3.743, 4.695, 9.516], [5.471, 9.499, 3.682]], "Ga": [[2.493, 5.915, 6.61]], "O": [[1.176, 1.753, 8.912], [5.782, 3.129, 1.334], [0.429, 4.307, 0.677], [2.057, 8.342, 3.563], [9.811, 3.086, 7.082], [8.471, 7.929, 8.34], [5.536, 7.637, 8.244], [10.237, 9.403, 3.541], [4.779, 3.762, 8.328], [10.531, 2.606, 2.242], [9.123, 4.46, 11.191], [4.746, 7.896, 3.573], [4.447, 5.624, 2.105], [1.379, 5.851, 2.456], [3.304, 5.917, 8.276], [1.011, 4.91, 7.059], [5.122, 10.834, 7.567], [9.262, 0.066, 2.698], [3.237, 1.825, 6.469], [8.49, 2.332, 0.998], [2.629, 5.588, 10.872], [3.01, 3.252, 10.246], [9.176, 9.006, 5.98], [0.344, 9.738, 1.63], [8.699, 2.811, 4.13], [9.961, 5.368, 2.326], [1.478, 10.985, 10.487], [9.257, 8.074, 1.533], [8.888, 0.499, 5.549], [9.804, 0.396, 8.219], [3.237, 1.388, 1.094], [0.723, 10.777, 8.109], [2.857, 7.39, 1.324], [11.107, 4.389, 4.604], [0.585, 1.735, 0.061], [1.209, 8.023, 10.925], [5.953, 1.214, 5.502], [10.108, 10.707, 11.042], [3.905, 9.948, 0.274], [7.333, 5.294, 8.296], [2.971, 5.816, 4.839], [1.707, 0.126, 3.37], [5.75, 0.586, 0.058], [3.836, 7.802, 10.222], [4.397, 10.297, 4.751], [0.616, 9.624, 5.408], [4.202, 1.557, 3.372], [6.651, 1.482, 8.537], [3.727, 0.729, 9.528], [7.746, 6.85, 10.812], [2.602, 10.799, 6.542], [2.718, 7.801, 6.757], [0.229, 1.391, 6.109], [7.783, 10.03, 0.905], [10.694, 6.48, 11.29], [7.212, 3.339, 6.53], [1.735, 3.068, 2.989], [5.44, 10.592, 2.255], [6.946, 1.441, 2.999], [7.16, 9.612, 4.112], [11.321, 8.124, 7.671], [6.209, 9.882, 9.893], [6.895, 3.417, 10.188], [6.001, 4.065, 4.013], [5.735, 7.976, 0.868], [9.703, 6.151, 6.535], [2.748, 9.212, 8.696], [7.3, 5.145, 1.52], [5.128, 5.488, 10.423], [9.966, 2.094, 10.001]], "Ta": [[8.828, 10.185, 4.646], [4.43, 6.698, 0.324], [4.413, 0.285, 6.022], [6.97, 2.698, 4.811], [10.651, 4.587, 6.386], [5.38, 1.298, 1.928], [10.951, 0.442, 9.697], [2.471, 9.359, 10.601], [9.707, 9.925, 1.455], [1.65, 1.038, 7.201], [9.058, 6.265, 0.897], [1.375, 9.21, 7.098], [0.892, 9.792, 3.483], [7.1, 6.964, 9.042], [5.535, 0.24, 9.302], [5.992, 9.841, 0.481], [0.259, 4.211, 2.781], [3.242, 6.85, 3.299], [2.397, 1.609, 10.7], [10.303, 2.998, 0.278], [1.203, 6.286, 0.51], [6.566, 3.489, 8.388]]}}, "run_times": ["melt and quench on the learned potential PET-MAD-S 1.6 (with VASP's single points, to correct its pressure), 6 runs (102 atoms): 6,606 to 7,632 s each on 4 vCPUs (AMD EPYC, Intel Xeon).", "r²SCAN+rVV10 relaxation in VASP, 6 runs (102 atoms): 682 to 5,800 s each on 16 vCPUs (AMD EPYC, Intel Xeon).", "r²SCAN response to a field in VASP, 4 runs (102 atoms): 1,104 to 3,256 s each on 16 vCPUs (AMD EPYC, Intel Xeon).", "r²SCAN+rVV10 force constants in VASP, 4 runs (102 atoms): 875 to 1,941 s each on 16 vCPUs (AMD EPYC, Intel Xeon).", "r²SCAN+rVV10 elastic constants in VASP, 6 runs (102 atoms): 1,528 to 2,722 s each on 16 vCPUs (AMD EPYC, Intel Xeon).", "HSE06 levels in VASP, 4 runs (102 atoms): 212 to 308 s each on 16 vCPUs (AMD EPYC, Intel Xeon).", "r²SCAN optical spectrum in VASP, 4 runs (102 atoms): 874 to 1,063 s each on 16 vCPUs (AMD EPYC, Intel Xeon).", "r²SCAN response to a field in VASP (again, by damped steps, as the Born charges had missed their sum rule) (102 atoms): 5,993 s on 16 vCPUs (AMD EPYC)."]}